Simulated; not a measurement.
{"formula": "BiTa7O19", "space_group": "P-6c2", "property": "point defect", "of": {"defect": "Ti on Ta's site", "site": ["Ta", "12l", 0.0266, 0.3341, 0.1564]}, "method": {"name": "r²SCAN supercell at one k-point, searched from several starting structures in PBEsol, corrected for its size, and set against HSE06's band edges", "program": "VASP 6.6.1, with our DFT code for the band edges and the permittivity, and pydefect 0.10.1 for the correction", "known_error": "Twenty-four acceptors' levels were 0.26 eV from measured ones on average, and mostly too deep, and localised holes were up to 0.8 eV too deep; formation energies were 0.5 eV off for Schottky and Frenkel pairs, nearly all in halides, and a like calculation of neutral oxygen vacancies was 0.8 eV off."}, "notes": ["Where Ti has a partly filled d or f shell, its levels are less sure, since r²SCAN misplaces such a shell.", "The remaining notes are on the crystal's structure and ground state.", "With spin–orbit coupling a gap in r²SCAN is usually too narrow, so it needn't be nearer the real one than the gap without."], "caution": "Some of these results are doubtful; see the notes after them.", "values": {"host_band_gap_eV": 4.42, "stable_charges": null, "transition_levels": [{"charges": "+3/+2", "above_valence_band_eV": 0.48, "below_conduction_band_eV": 3.94}, {"charges": "+2/+1", "above_valence_band_eV": null, "below_conduction_band_eV": null}, {"charges": "+1/0", "above_valence_band_eV": null, "below_conduction_band_eV": null}, {"charges": "0/-1", "above_valence_band_eV": 0.91, "below_conduction_band_eV": 3.5, "kind": "hole localised at the defect"}], "formation_energy_with_fermi_level_at_valence_band_top_eV": {"+3": -0.32, "+2": 0.16, "+1": null, "0": 1.76, "-1": 2.67, "-2": 7.12}, "formation_energy_with_fermi_level_in_mid_gap_eV": 0.46, "growth_for_these_energies": {"favours_the_defect": "most", "chemical_potentials_from_elements_at_0_K_eV": {"Ti": -7.78, "Ta": -8.11}, "in_equilibrium_with": ["O₂ gas at 1000 K and 1 bar", "solid BiTaO₄ from the Materials Project", "solid TiO₂ from the Materials Project"]}, "unpaired_electrons": {"+3": 0, "+2": 1, "+1": 0, "0": 1, "-1": 0}, "capture_of_a_carrier": {"charge_before": 0, "captures": "electron", "zero_phonon_line_eV": 3.51, "relaxation_energy_eV": 1.17, "mean_phonon_energy_meV": 62, "huang_rhys_factor": 18.8, "classical_barrier_to_nonradiative_capture_eV": 1.16, "emission_peak_if_radiative_eV": 2.33, "emission_width_at_300_K_eV": 0.7}}, "structure": {"cell": {"a": 6.226, "c": 20.055}, "sites": [["Bi", "2a", 0, 0, 0], ["Ta", "2c", "1/3", "2/3", 0], ["Ta", "12l", 0.0266, 0.3341, 0.1564], ["O", "4g", 0, 0, 0.134], ["O", "4h", "1/3", "2/3", 0.1669], ["O", "6k", 0.0437, 0.2922, 0.25], ["O", "12l", 0.0991, 0.3832, 0.0571], ["O", "12l", 0.4209, 0.0875, 0.6537]], "relaxed_in": "r²SCAN", "starting_structure": "a measured one from the Crystallography Open Database"}, "ground_state": {"method": "r²SCAN", "program": "our DFT code", "energy_above_hull_meV_per_atom": 0, "magnetic_order": "none"}, "notes_on_the_results": {"notes": ["Charges from +3 to −2 were calculated, in a supercell of 162 atoms whose images lie 10.8 Å apart. There, at one mean-value k-point, away from Γ, VASP relaxed 20 defect structures with PBEsol, and then, with r²SCAN, the best at each charge that the defect held. A relaxation stops, often at its first step in the second functional, once it is predicted to gain under 4 meV more in the first or 8 meV in the second, and that gain is counted. One that runs out of steps may have up to 50 meV left. The size correction (after Kumagai and Oba) uses a static permittivity of 40 to 75 by axis. Of two sites it is on the one that is lowest at a charge of −1, by 0.00 eV in PBEsol. Its other charges were started only there, and on another site its levels may differ.", "Aligned by the mean electrostatic potential, HSE06's valence-band top lies 0.55 eV below r²SCAN's, and its conduction-band bottom 0.30 eV above r²SCAN's, whose gap is 3.57 eV with the supercell's settings. These values leave out spin–orbit coupling, which narrows the ground state's gap by 0.31 eV. Unless it is said below, a deep level stays put while those edges move, so its depth changes by that edge's shift.", "At the level (0/−1) the hole is localised on a single O (one with 2 Ta neighbours). Its energy is taken from the orbital that it empties, in the distorted cell with that orbital filled, since r²SCAN would spread it out, and moves with the valence-band top from r²SCAN to HSE06.", "At a charge of −1, it has 6 O at 1.87 to 2.13 Å, where Ta had 6 O at 1.91 to 2.05 Å. At a charge of +2, with one unpaired electron and 89% of the atoms' spin on two O, it has 7 O at 1.83 to 2.17 Å, where Ta had 6 O at 1.91 to 2.05 Å, and lies 0.4 Å off the site, and one O atom has moved 1.9 Å off its site, and two O have formed a bond of 1.35 Å. At a charge of +3, it has 7 O at 1.80 to 2.14 Å, where Ta had 6 O at 1.91 to 2.05 Å, and lies 0.5 Å off the site, and one O atom has moved 1.9 Å off its site, and two O have formed a bond of 1.44 Å. At a charge of 0 the defect has the localised hole. 59% of its orbital is on one O, with 15% on another O nearby. The first O's 2 bonds to Ta, of 1.89 to 1.92 Å, lengthen by between 0.09 and 0.13 Å.", "At a charge of 0 the defect can capture an electron from the conduction-band bottom, which frees 3.51 eV. The atoms then move, by 3.4 amu^½ Å in mass-weighted distance, and give 1.17 eV to phonons, so the emission peaks at 2.33 eV. Of that relaxation, 0.21 eV is the correction for the cell's size, mostly for the ions' polarisation beyond it. The motion and its forces are only those within the cell. By the forces that set off that motion, the phonons' mean energy is 62 meV, and so the Huang–Rhys factor is 19. That makes the band 0.64 eV wide at half its height in the cold, and 0.70 eV at 300 K. The two states' parabolas cross 1.2 eV up, which is the classical barrier to capture without light. Any error in HSE06's gap passes into these energies. Stiff modes rule the phonons' mean energy, so the Huang–Rhys factor is a lower bound. This isn't the light of a transition within Ti's own d or f shells, which wasn't calculated. The electron is taken from its band's edge, though by this method it first traps itself in this crystal, by perhaps 0.20 eV, which would lower the zero-phonon line by as much. In our tests in GaN, this method's emission peaks were 0.15 to 0.9 eV too low.", "The closed shell at a charge of +1 came out unstable beside a stable open one, from whose structure it wasn't started. So a lower form or spin of it may have been missed, and its energy and levels aren't settled. By this method a hole also traps itself in the perfect crystal, by 0.62 eV, so no more than the rest of its depth binds it to the defect.", "These numbers aren't settled, and are only for information. The charges that came out stable are +3, +2, 0 and −1. With the Fermi level at the valence-band top, the formation energy came out at 1.89 eV at a charge of +1. Counted from the valence-band top, the runs put the level (+2/0) at 0.80 eV.", "O₂ is taken as no richer than at 1000 K and 1 bar, and all else is at 0 K. With the Fermi level less than 0.11 eV above the valence-band top, or less than 1.74 eV below the conduction-band bottom, its energy is below zero, so it would form until it had pushed the Fermi level back.", "At a charge of −2, where it isn't stable, the last carriers may be the band's own, which only so small a cell holds near the defect. The level (+3/+2) lies inside r²SCAN's own valence band, and would leave the gap if it moved with that edge to HSE06's. By this method, the last hole at a charge of +3 is bound hardly more deeply, if at all, than one that traps itself in the perfect crystal, which gains 0.62 eV with its self-interaction avoided. So it may belong or pass to the host, and that charge may not be stable. Its structure at a charge of +1 isn't described here, and may differ by bonds that are broken or made. This Ti has no valence electron left to give once the defect's charge is −1, so at +3 the further holes are on the host's atoms. Only the nearest neighbours are listed, so longer bonds may be left out. In such a compound of Bi and Ta, HSE06's gap may be too wide as well as too narrow, and the levels' depths err with it. The edges' error also passes into the formation energies of charged states, and of those with a shallow or localised carrier.", "The remaining notes are on the crystal's structure and ground state.", "The ground state's band edges weren't searched for again with spin–orbit coupling, so its gap with that may be too wide.", "Without spin–orbit coupling, a wide gap in r²SCAN of an oxide of Bi is typically within about 10% of the measured edge of absorption."]}, "run_times": {"this_property": ["Our DFT code, r²SCAN single point (54 atoms, 32 k-points): 49 s on 4 vCPUs (AMD EPYC).", "Our DFT code, HSE06 single point with band energies (54 atoms, 9 k-points, bands at 1 k-point): 3.2 min on 16 vCPUs (AMD EPYC).", "Our DFT code, r²SCAN single point with band energies (54 atoms, 50 k-points, bands at 4 k-points): 45 s on 4 vCPUs (Intel Xeon 6975P-C).", "Our DFT code, r²SCAN DFPT Γ-point phonons, permittivity and Born charges with their ground state (54 atoms, 32 k-points, further k-points of its own for the field's response): 8.1 min on 16 vCPUs (AMD EPYC).", "pydefect, finite-size charge corrections, 32 runs: 2 to 15 s each on 4 vCPUs, summing to 1.9 min.", "Its runs, timed or not, include those on the perfect crystal, and any on an element, but not those behind its hull of competing phases."]}}